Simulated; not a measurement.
{"formula": "C28H18N6O10Zn2", "space_group": "P-1", "property": "electric field gradients and quadrupole couplings", "method": {"name": "r²SCAN+rVV10", "program": "dft", "known_error": "In our tests on 74 crystals, 83 quadrupole couplings of various elements lay typically 10% from the measured ones, and within 25% four times in five, though small ones can be far off."}, "notes": ["The gradients are for atoms at rest. Vzz is the tensor's principal value of largest size. A coupling is the size of eQVzz/h, for the isotope's tabulated quadrupole moment Q (Stone, IAEA, INDC(NDS)-0833, 2021). A site's number counts its element's sites in the structure's order.", "Our tests had no ²H, and no ¹⁴N in a molecule. Where water or a CH₃, NH₃ or NH₄ group turns, a measured coupling is an average, and can be far smaller.", "The remaining notes are on the crystal's structure and ground state.", "The gap in r²SCAN+rVV10 is typically 20 to 30% too narrow, by our tests."], "caution": "Some of these results are doubtful; see the notes after them.", "structure": {"cell": {"a": 7.357, "b": 9.666, "c": 10.228, "alpha": 93.74, "beta": 110.16, "gamma": 109.75}, "sites": [["Zn", "2i", 0.2459, 0.0434, 0.4441], ["C", "2i", 0.0186, 0.3659, 0.4578], ["C", "2i", 0.021, 0.2312, 0.7841], ["C", "2i", 0.041, 0.8412, 0.0344], ["C", "2i", 0.058, 0.2297, 0.4172], ["C", "2i", 0.162, 0.6397, 0.5213], ["C", "2i", 0.1766, 0.5051, 0.4784], ["C", "2i", 0.2172, 0.4205, 0.0108], ["C", "2i", 0.2394, 0.5446, 0.9484], ["C", "2i", 0.3269, 0.4314, 0.1549], ["C", "2i", 0.338, 0.7867, 0.5428], ["C", "2i", 0.3787, 0.6856, 0.0327], ["C", "2i", 0.4602, 0.5733, 0.2367], ["C", "2i", 0.4726, 0.0524, 0.9526], ["C", "2i", 0.4885, 0.7008, 0.1779], ["O", "2i", 0.046, 0.1952, 0.2955], ["O", "2i", 0.1236, 0.1648, 0.5196], ["O", "2i", 0.3173, 0.9077, 0.5745], ["O", "2i", 0.3937, 0.8008, 0.9642], ["O", "2i", 0.5021, 0.2202, 0.4723], ["N", "2i", 0.0747, 0.2775, 0.9245], ["N", "2i", 0.1197, 0.9068, 0.2571], ["N", "2i", 0.16, 0.9538, 0.1426], ["H", "2i", 0.0328, 0.8371, 0.9266], ["H", "2i", 0.0903, 0.2947, 0.7188], ["H", "2i", 0.1492, 0.5364, 0.837], ["H", "2i", 0.3152, 0.5103, 0.4604], ["H", "2i", 0.308, 0.3324, 0.2011], ["H", "2i", 0.3078, 0.037, 0.9224], ["H", "2i", 0.4036, 0.1909, 0.7548], ["H", "2i", 0.4525, 0.4125, 0.6507], ["H", "2i", 0.4991, 0.9677, 0.1435]], "relaxed_in": "r²SCAN+rVV10", "starting_structure": "a measured one from the Crystallography Open Database"}, "values": {"sites": {"Zn": {"Vzz_1e21_V_per_m2": -5.8, "asymmetry": 0.36, "isotope": "67Zn", "quadrupole_coupling_size_MHz": 17.1, "highest_NQR_line_MHz": 5.01}, "C1": {"Vzz_1e21_V_per_m2": 2.85, "asymmetry": 0.16}, "C2": {"Vzz_1e21_V_per_m2": -2.32, "asymmetry": 0.08}, "C3": {"Vzz_1e21_V_per_m2": -3.01, "asymmetry": 0.03}, "C4": {"Vzz_1e21_V_per_m2": 3.61, "asymmetry": 0.36}, "C5": {"Vzz_1e21_V_per_m2": 2.33, "asymmetry": 0.47}, "C6": {"Vzz_1e21_V_per_m2": 3.06, "asymmetry": 0.1}, "C7": {"Vzz_1e21_V_per_m2": -3.19, "asymmetry": 0.51}, "C8": {"Vzz_1e21_V_per_m2": 1.58, "asymmetry": 0.14}, "C9": {"Vzz_1e21_V_per_m2": 2.11, "asymmetry": 0.41}, "C10": {"Vzz_1e21_V_per_m2": 3.71, "asymmetry": 0.36}, "C11": {"Vzz_1e21_V_per_m2": -3.47, "asymmetry": 0.02}, "C12": {"Vzz_1e21_V_per_m2": 3.23, "asymmetry": 0.04}, "C13": {"Vzz_1e21_V_per_m2": 4.38, "asymmetry": 0.24}, "C14": {"Vzz_1e21_V_per_m2": 2.04, "asymmetry": 0.27}, "O1": {"Vzz_1e21_V_per_m2": -13.0, "asymmetry": 0.25, "isotope": "17O", "quadrupole_coupling_size_MHz": 8.07, "highest_NQR_line_MHz": 2.39}, "O2": {"Vzz_1e21_V_per_m2": 10.4, "asymmetry": 0.58, "isotope": "17O", "quadrupole_coupling_size_MHz": 6.45, "highest_NQR_line_MHz": 1.83}, "O3": {"Vzz_1e21_V_per_m2": -14.4, "asymmetry": 0.6, "isotope": "17O", "quadrupole_coupling_size_MHz": 8.92, "highest_NQR_line_MHz": 2.52}, "O4": {"Vzz_1e21_V_per_m2": 17.1, "asymmetry": 0.69, "isotope": "17O", "quadrupole_coupling_size_MHz": 10.6, "highest_NQR_line_MHz": 2.95}, "O5": {"Vzz_1e21_V_per_m2": -11.2, "asymmetry": 0.78, "isotope": "17O", "quadrupole_coupling_size_MHz": 6.93, "highest_NQR_line_MHz": 1.9}, "N1": {"Vzz_1e21_V_per_m2": -4.33, "asymmetry": 0.11, "Vzz_axis": "at 89° to its shortest bond (to C)", "isotope": "14N", "quadrupole_coupling_size_MHz": 2.14, "highest_NQR_line_MHz": 1.67}, "N2": {"Vzz_1e21_V_per_m2": 5.9, "asymmetry": 0.85, "Vzz_axis": "at 50° to its shortest bond (to C)", "isotope": "14N", "quadrupole_coupling_size_MHz": 2.91, "highest_NQR_line_MHz": 2.8}, "N3": {"Vzz_1e21_V_per_m2": -9.42, "asymmetry": 0.57, "Vzz_axis": "at 37° to its shortest bond (to C)", "isotope": "14N", "quadrupole_coupling_size_MHz": 4.66, "highest_NQR_line_MHz": 4.16}, "H1": {"Vzz_1e21_V_per_m2": 2.64, "asymmetry": 0.12, "isotope": "2H", "quadrupole_coupling_size_MHz": 0.182, "highest_NQR_line_MHz": 0.142}, "H2": {"Vzz_1e21_V_per_m2": 2.87, "asymmetry": 0.09, "isotope": "2H", "quadrupole_coupling_size_MHz": 0.199, "highest_NQR_line_MHz": 0.153}, "H3": {"Vzz_1e21_V_per_m2": 2.87, "asymmetry": 0.09, "isotope": "2H", "quadrupole_coupling_size_MHz": 0.199, "highest_NQR_line_MHz": 0.153}, "H4": {"Vzz_1e21_V_per_m2": 2.88, "asymmetry": 0.05, "isotope": "2H", "quadrupole_coupling_size_MHz": 0.199, "highest_NQR_line_MHz": 0.151}, "H5": {"Vzz_1e21_V_per_m2": 2.82, "asymmetry": 0.1, "isotope": "2H", "quadrupole_coupling_size_MHz": 0.195, "highest_NQR_line_MHz": 0.151}, "H6": {"Vzz_1e21_V_per_m2": 2.65, "asymmetry": 0.07, "isotope": "2H", "quadrupole_coupling_size_MHz": 0.183, "highest_NQR_line_MHz": 0.141}, "H7": {"Vzz_1e21_V_per_m2": 2.91, "asymmetry": 0.08, "isotope": "2H", "quadrupole_coupling_size_MHz": 0.201, "highest_NQR_line_MHz": 0.155}, "H8": {"Vzz_1e21_V_per_m2": 2.94, "asymmetry": 0.05, "isotope": "2H", "quadrupole_coupling_size_MHz": 0.203, "highest_NQR_line_MHz": 0.155}, "H9": {"Vzz_1e21_V_per_m2": 2.59, "asymmetry": 0.08, "isotope": "2H", "quadrupole_coupling_size_MHz": 0.179, "highest_NQR_line_MHz": 0.138}}}, "ground_state": {"method": "r²SCAN+rVV10", "program": "dft", "energy_above_hull_meV_per_atom": 250, "magnetic_order": "none"}, "notes_on_the_results": {"notes": ["By Löwdin's projections, N1's p orbital along the axis of Vzz holds 1.44 electrons, and the two across it 1.20 each on average; N2's p orbital along the axis of Vzz holds 1.05 electrons, and the two across it 1.42 each on average; N3's p orbital along the axis of Vzz holds 1.55 electrons, and the two across it 1.10 each on average. These counts move charge from anions to cations, so they compare only between sites with like neighbours, and to about 0.03 electron. In our tests such counts followed large changes of a gradient, but not always those of about 10%.", "Where the asymmetry is near 1, Vzz's sign and axis say little."]}, "run_times": {"this_property": ["r²SCAN+rVV10 single point with electric field gradients (64 atoms, 72 k-points): 41 s on 16 vCPUs (AMD EPYC).", "r²SCAN+rVV10 single point (64 atoms, 72 k-points): 57 s on 16 vCPUs (AMD EPYC).", "Together these used 26 vCPU-minutes."]}}